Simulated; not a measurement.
{"formula": "Se2S", "space_group": "C2", "property": "point defect", "of": {"defect": "N on S's site"}, "method": {"name": "HSE06 supercell at one k-point, with the atoms held where r²SCAN+rVV10 left them after a search in PBEsol, and corrected for its size", "program": "VASP 6.6.1, with our DFT code for the band gap and the permittivities, and pydefect 0.10.1 for the correction"}, "notes": ["Charges from +1 to −1 were calculated, in a supercell of 48 atoms whose images lie 11.5 Å apart. There, at one mean-value k-point, away from Γ, VASP relaxed eleven defect structures with PBEsol, and then, with r²SCAN+rVV10, the best at each charge that the defect held. A relaxation stops, often at its first step in the second functional, once it is predicted to gain under 4 meV more in the first or 8 meV in the second, and that gain is counted. One that runs out of steps may have up to 50 meV left. The size correction (after Kumagai and Oba) uses a static permittivity of 6.5 to 12.2 by axis.", "Only the nearest neighbours are listed, so longer bonds may be left out.", "The remaining notes are on the crystal's structure and ground state.", "The gap in r²SCAN+rVV10 is typically 20 to 30% too narrow, by our tests."], "values": {"host_band_gap_eV": 2.05, "stable_charges": [1, 0, -1], "transition_levels": [{"charges": "+1/0", "above_valence_band_eV": 0.21, "below_conduction_band_eV": 1.84}, {"charges": "0/-1", "above_valence_band_eV": 0.95, "below_conduction_band_eV": 1.1}]}, "structure": {"cell": {"a": 7.288, "b": 4.448, "c": 4.824, "beta": 90.69}, "sites": [["Se", "4c", 0.1148, 0, 0.3256], ["S", "2a", 0, 0.6933, 0]], "relaxed_in": "r²SCAN+rVV10", "starting_structure": "a calculated one from the Alexandria database"}, "ground_state": {"method": "r²SCAN+rVV10", "program": "our DFT code", "energy_above_hull_meV_per_atom": 35, "magnetic_order": "none"}, "notes_on_the_results": {"notes": ["VASP then ran HSE06 on three of the defect's structures and on the perfect cell, with the atoms held. Those are the states that were stable in r²SCAN or might become so, and the hybrid hasn't tested any other charge. The valence-band top is the perfect cell's highest level, moved by r²SCAN's step from its k-point to the true top, and the gap of 2.0 eV is HSE06's by our DFT code.", "As the Fermi level rises through the gap, the defect's charge goes from +1 to 0, then −1. (+1/0) lies 0.21 eV above the valence-band top and 1.84 eV below the conduction-band bottom. (0/−1) lies 0.95 eV above the valence-band top and 1.10 eV below the conduction-band bottom.", "Counting from the valence-band top, the study from r²SCAN+rVV10's energies, in the same gap, has (+1/0) at 0.28 eV; (0/−1) at 0.83 eV.", "At a charge of −1, it has 2 Se at 1.85 Å, where S had 2 Se at 2.24 Å, and lies 0.4 Å off the site. At a charge of 0, with one unpaired electron and 67% of the atoms' spin on one N and one Se, it has 2 Se at 1.80 Å, where S had 2 Se at 2.24 Å, and lies 0.8 Å off the site. At a charge of +1, it has 2 Se at 1.73 to 1.77 Å, where S had 2 Se at 2.24 Å, and lies 0.9 Å off the site."], "on_the_method": {"known_error": "Only two deep acceptors' levels were checked, which were 0.06 and 0.13 eV deeper than measured."}}, "run_times": {"this_property": ["Our DFT code, r²SCAN single point, 2 runs (3 atoms): 6 s (128 k-points) and 9 s (486 k-points) on 4 vCPUs (Intel Xeon).", "Our DFT code, r²SCAN single point with band energies, 3 runs (3 atoms, 128 k-points): from 6 s (bands at 27 k-points) to 11 s (bands at 215 k-points) on 4 vCPUs (Intel Xeon), summing to 24 s.", "Our DFT code, HSE06 single point with band energies (3 atoms, 180 k-points, bands at 7 k-points): 59 s on 16 vCPUs (Intel Xeon).", "Our DFT code, r²SCAN single point with band energies (3 atoms, 240 k-points, bands at 4 k-points): 4 s on 4 vCPUs (AMD EPYC).", "Our DFT code, r²SCAN DFPT Γ-point phonons, permittivity and Born charges with their ground state (3 atoms, 180 k-points, further k-points of its own for the field's response): 17 s on 16 vCPUs (Intel Xeon).", "pydefect, finite-size charge corrections, 11 runs: 2 to 4 s each on 4 vCPUs, summing to 27 s.", "Its runs, timed or not, include those on the perfect crystal, and the semilocal search for the defect's structures."]}}